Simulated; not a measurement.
{"formula": "BiMnO3", "space_group": "C2/c", "property": "relaxed structure and ground state", "method": {"name": "vdW-DF3-opt2", "program": "VASP 6.6.1", "in_general": "The crystal is relaxed with density functional theory in VASP, a plane-wave PAW code, using vdW-DF3-opt2, a nonlocal van der Waals functional, with spin. DFT starts from a learned potential's guess (PET-MAD or PET-OMat) where that lies near the starting structure, and from the starting structure too where the guess goes far. A few collinear magnetic orders are tried wherever a moment survives, and the relaxation keeps the starting symmetry unless such an order lowers it. All this is at 0 K, for perfectly ordered crystals, without zero-point energy, spin–orbit coupling or a Hubbard U. VASP gives the energies, forces and stresses, and our own optimiser moves the atoms and the cell, with the stress corrected for the finite cutoff.", "caveats": ["This functional's exchange is a GGA's, which makes a magnetic insulator's gap far too narrow, or closes it. In our test rev-vdW-DF2 gave NiCl₂ 1.0 eV, where HSE06 gave 4.2.", "The ground state's runs didn't search the filling of the open d or f shell, so a state of lower energy, perhaps with a gap, may have been missed."]}, "notes": ["This functional's exchange is a GGA's, which makes a magnetic insulator's gap far too narrow, or closes it. In our test rev-vdW-DF2 gave NiCl₂ 1.0 eV, where HSE06 gave 4.2."], "values": {"volume_Å3_per_atom": 12.1, "density_g_per_cm3": 8.56, "formation_energy_eV_per_atom": -1.594, "band_gap_eV": 0.0, "magnetic_order": "ferromagnetic", "net_spin_moment_μB_per_formula_unit": 4.0, "largest_atomic_spin_moment_μB": 3.42}, "structure": {"cell": {"a": 9.545, "b": 5.527, "c": 9.673, "beta": 108.53}, "sites": [["Bi", "8f", 0.1329, 0.2193, 0.627], ["Mn", "4c", 0.25, 0.25, 0], ["Mn", "4e", 0, 0.2356, 0.25], ["O", "8f", 0.0884, 0.195, 0.0858], ["O", "8f", 0.154, 0.4633, 0.3738], ["O", "8f", 0.1476, 0.0334, 0.8422]], "relaxed_in": "vdW-DF3-opt2", "starting_structure": "a calculated one from the Materials Project", "before_relaxation": {"space_group": "C2/c", "cell": {"a": 9.709, "b": 5.7, "c": 10, "beta": 110.85}, "sites": [["Bi", "8f", 0.137, 0.2177, 0.6236], ["Mn", "4c", 0.25, 0.25, 0], ["Mn", "4e", 0, 0.213, 0.25], ["O", "8f", 0.096, 0.1747, 0.079], ["O", "8f", 0.1464, 0.4334, 0.3716], ["O", "8f", 0.1494, 0.0433, 0.8344]]}}, "notes_on_the_results": {"notes": ["Relaxed BiMnO₃: space group C2/c, 20 atoms in the primitive cell, 12.10 Å³ per atom, 8.56 g/cm³", "Neighbours: Bi has 8 O at 2.27 to 2.97 Å [2 more O at 3.13 to 3.21 Å]. Mn1 has 6 O (2 at 1.94, 2 at 1.99 and 2 at 2.03 Å) [MnO₆ octahedron, angles 84 to 96°]. Mn2 has 6 O (2 at 2.01, 2 at 2.03 and 2 at 2.05 Å) [MnO₆ octahedron, angles 82 to 103°]. O1 has 2 Mn at 1.99 and 2.03 Å (151° apart) and 2 Bi at 2.34 and 2.44 Å. O2 has 2 Mn at 2.01 and 2.03 Å (162° apart) and 3 Bi (1 at 2.27, 1 at 2.86 and 1 at 2.92 Å). O3 has 2 Mn at 1.94 and 2.05 Å (153° apart) and 3 Bi (1 at 2.29, 1 at 2.66 and 1 at 2.97 Å). The shortest Bi–Mn distance is 3.21 Å, Bi–Bi 3.79 Å and Mn–Mn 3.88 Å.", "Formation energy: −1.594 eV per atom, from rhombohedral Bi (space group R-3m), antiferromagnetic fcc Mn (space group Fm-3m, not its usual form) and O₂ molecules.", "Magnetism: ferromagnetic, with a net moment of 4.00 μB per formula unit (μ₀M = 0.771 T). The pairs that O bridges at over 140° are Mn–O–Mn at 3.88 to 3.99 Å (151 to 162°). The moments within atomic spheres, whose radii are about 0.4 of each atom's shortest bond and so grow with it, are Mn1 3.11, Mn2 3.42, O1 0.05, O2 0.06, O3 0.05 μB.", "This is the lowest state found from 15 collinear starts. On the structure relaxed from parallel spins, rougher runs with fewer k-points give the states these energies in meV per Mn, by the share of pairs that are opposed: parallel, 0; none of Mn1–Mn2 at 3.88 Å, half at 3.90 Å, none at 3.99 Å and half of Mn2–Mn2 at 5.49 Å, +12.8; half of Mn1–Mn2 at 3.88 Å, half at 3.90 Å, half at 3.99 Å and all of Mn2–Mn2 at 5.49 Å, +45; all of Mn1–Mn2 at 3.88 Å, all at 3.90 Å, all at 3.99 Å and none of Mn2–Mn2 at 5.49 Å, +238. With each relaxed and with the full k-points, the best other state lies 6.6 meV per Mn higher. The list leaves out further states, from +50 up.", "Band gap (vdW-DF3-opt2): none, as the valence and conduction bands overlap, by at least 0.27 eV. The density of states at the Fermi level, averaged over about 0.1 eV, is 0.13 per eV per atom. Its spin polarisation is 100%, in favour of the majority spin. It is a half-metal: the minority spin has a gap of 2.28 eV, with the Fermi level 2.11 eV above the gap's lower edge."]}, "run_times": {"this_calculation": ["VASP, vdW-DF3-opt2 single point, 21 runs (spin-polarised): from 2.2 min (20 atoms, 64 k-points, light settings) to 2.0 h (80 atoms, 48 k-points) on 32 vCPUs, summing to 5.4 h.", "The learned potential PET-OMat, finite-difference Hessian to precondition DFT's relaxation, 5 runs: from 10 s (20 atoms) to 18 s (80 atoms) on 4 vCPUs, summing to 60 s.", "VASP, vdW-DF3-opt2 relaxation, 5 runs (spin-polarised): from 32 min (20 atoms, 42 k-points, 8 steps) to 8.0 h (40 atoms, 48 k-points, 12 steps) on 32 vCPUs, summing to 17 h.", "VASP, vdW-DF3-opt2 single point with band energies (20 atoms, 192 k-points, bands at 283 k-points, spin-polarised): 32 min on 32 vCPUs (AMD EPYC).", "Together these used 737 vCPU-hours."]}}